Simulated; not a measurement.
{"formula": "La5Sn3P", "space_group": "P6_3/mcm", "property": "electric field gradients and quadrupole couplings", "method": {"name": "r²SCAN", "program": "dft", "known_error": "In our tests on 74 crystals, 83 quadrupole couplings of various elements lay typically 10% from the measured ones, and within 25% four times in five, though small ones can be far off."}, "notes": ["The gradients are for atoms at rest. Vzz is the tensor's principal value of largest size. A coupling is the size of eQVzz/h, for the isotope's tabulated quadrupole moment Q (Stone, IAEA, INDC(NDS)-0833, 2021). A site's number counts its element's sites in the structure's order.", "Spin–orbit coupling is left out, which can move the gradients at and beside Sn. In our tests it moved some heavy elements' by next to nothing, and Bi's in Bi₂Se₃ by over half."], "caution": "Some of these results are doubtful; see the notes after them.", "values": {"sites": {"La1": {"Vzz_1e21_V_per_m2": 0.28, "asymmetry": 0.0, "Vzz_axis": "along c (towards a neighbouring La)", "isotope": "139La", "quadrupole_coupling_size_MHz": 1.4, "highest_NQR_line_MHz": 0.3}, "La2": {"Vzz_1e21_V_per_m2": -8.92, "asymmetry": 0.3, "Vzz_axis": "at right angles to c", "isotope": "139La", "quadrupole_coupling_size_MHz": 44.4, "highest_NQR_line_MHz": 9.43}, "Sn": {"Vzz_1e21_V_per_m2": 10.9, "asymmetry": 0.07}, "P": {"Vzz_1e21_V_per_m2": -0.97, "asymmetry": 0.0}}}, "structure": {"cell": {"a": 9.583, "c": 7.318}, "sites": [["La", "4d", "1/3", "2/3", 0], ["La", "6g", 0.2385, 0, 0.25], ["Sn", "6g", 0.5977, 0, 0.25], ["P", "2b", 0, 0, 0]], "relaxed_in": "r²SCAN", "starting_structure": "a guess, made by putting other elements into another crystal's structure, and relaxing or resizing it with learned potentials"}, "ground_state": {"method": "r²SCAN", "program": "dft", "energy_above_hull_meV_per_atom": 5, "magnetic_order": "none"}, "notes_on_the_results": {"notes": ["At Sn and P, a coarser mesh of k-points may change the gradient by up to a quarter, or by 0.04 × 10²¹ V/m² where it is small.", "The remaining notes are on the crystal's structure and ground state.", "The ground state's bands, in r²SCAN, touch or overlap only slightly, and that functional can close a real gap."]}, "run_times": {"this_property": ["r²SCAN single point with electric field gradients, 2 runs (18 atoms): 9 s (189 k-points) and 11 s (441 k-points) on 16 vCPUs (AMD EPYC)."]}}